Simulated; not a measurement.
{"series": "A molecule breaks one of a surface atom's bonds (the etchant: H₂O; the surface: amorphous Si₃N₄ with 4.3 NH₂ and 4.3 NH per nm²; the site: 1; the bond: to *N (a back bond); the atom's end groups: (OH)₂; the atom's bonds to the solid: 2; the earlier steps: 1 × H₂O)", "what_changes": "the proton's relay", "about": "These values are gathered from the members' own records, and the series may have further members that aren't given here. A pair of members is compared in the methods that have both. The methods disagree on it if two put it in opposite orders, each by more than any stated margin, and it's otherwise too close to tell if one is within that margin. Signs are counted likewise. A percentage is null where the mean size is within the margin. Agreement between methods doesn't show that they're right.", "quantities": [{"quantity": "the barrier from the lowest earlier minimum on the surface to the saddle, in eV", "methods_and_checks": ["Plane-wave PAW DFT on slabs in VASP 6.6.1, with no zero-point terms. A learned potential proposed the structures, r²SCAN+rVV10 converged them, and any other method is a single point on those. Where 17 saddles from the same search were set against experiments, mostly for small molecules on silicon and metals, r²SCAN+rVV10's energy from the gas was off by 0.38 eV on average (70% of their mean size), and too low in 16. Against seven measured activation energies of eliminations from silanes, halodisilanes and germanes in the gas, r²SCAN+rVV10 with zero-point terms was off by 0.18 eV on average (8%), and missed our mark on the changes between like reactions (0.28 eV off, or about 100% of their mean size). On those molecules ωB97M-V (7%) and CCSD(T) (5%) met our marks. The highest step of one atom's removal didn't predict the measured activation energies of eight whole etches of Si and SiO₂, and missed our mark. Three of those, all by halogens or their atoms, had a stage for which no path to a stable product was found, and the other five were off by 0.8 eV on average (about 80%). These checks, and any counts of repeated searches, are from calculations in our DFT code, another code. The quickest 26 of 28 steps that were searched afresh in both codes had the same sort of outcome, though in one a search found only a part of the path. Their r²SCAN+rVV10 barriers and other energies differed by a mean 0.018 eV (under 2%), and by at most 0.05 eV but for two reaction energies (0.13 and 0.28 eV), whose searches probably found different products. The other 2 weren't compared. RPBE has no dispersion term, so can put a state that dispersion binds, as it does a large adsorbed molecule, far too high. The methods' agreement is therefore also counted without it."], "members": [{"member": "H₂O", "note": "Its own record lists a doubt.", "r²SCAN+rVV10": 1.38, "HSE06-D3(BJ)": 1.49, "rev-vdW-DF2": 1.35, "RPBE": 1.34}, {"member": "a group of the surface", "note": "Its own record lists a doubt.", "r²SCAN+rVV10": 1.41, "HSE06-D3(BJ)": 1.44, "rev-vdW-DF2": 1.4, "RPBE": 1.14}, {"member": "none", "note": "Its own record lists a doubt.", "r²SCAN+rVV10": 1.56, "HSE06-D3(BJ)": 1.57, "rev-vdW-DF2": 1.47, "RPBE": 1.44}], "agreement": {"margin": 0.03, "all methods but RPBE": {"on_each_member's_sign": {"agree": 3, "disagree": 0}, "on_each_pair's_order": {"agree": 2, "disagree": 1}}, "all methods": {"on_each_member's_sign": {"agree": 3, "disagree": 0}, "on_each_pair's_order": {"agree": 2, "disagree": 1}}, "HSE06-D3(BJ) against r²SCAN+rVV10": {"on_each_member's_sign": {"agree": 3, "disagree": 0}, "on_each_pair's_order": {"agree": 2, "disagree": 0, "too_close_to_tell": 1}, "mean_difference": 0.05, "mean_absolute_difference_as_percent_of_the_mean_size": 3.4, "mean_absolute_difference_in_changes_between_members_as_percent_of_their_mean_size": 55.6}, "rev-vdW-DF2 against r²SCAN+rVV10": {"on_each_member's_sign": {"agree": 3, "disagree": 0}, "on_each_pair's_order": {"agree": 2, "disagree": 0, "too_close_to_tell": 1}, "mean_difference": -0.0433, "mean_absolute_difference_as_percent_of_the_mean_size": 3.0, "mean_absolute_difference_in_changes_between_members_as_percent_of_their_mean_size": 44.4}, "RPBE against r²SCAN+rVV10": {"on_each_member's_sign": {"agree": 3, "disagree": 0}, "on_each_pair's_order": {"agree": 2, "disagree": 0, "too_close_to_tell": 1}, "mean_difference": -0.143, "mean_absolute_difference_as_percent_of_the_mean_size": 9.9, "mean_absolute_difference_in_changes_between_members_as_percent_of_their_mean_size": 127.8}}}, {"quantity": "the largest rise on the whole way from the reactants to the products, any desorption included, in eV", "methods_and_checks": ["Plane-wave PAW DFT on slabs in VASP 6.6.1, with no zero-point terms. A learned potential proposed the structures, r²SCAN+rVV10 converged them, and any other method is a single point on those. Where 17 saddles from the same search were set against experiments, mostly for small molecules on silicon and metals, r²SCAN+rVV10's energy from the gas was off by 0.38 eV on average (70% of their mean size), and too low in 16. Against seven measured activation energies of eliminations from silanes, halodisilanes and germanes in the gas, r²SCAN+rVV10 with zero-point terms was off by 0.18 eV on average (8%), and missed our mark on the changes between like reactions (0.28 eV off, or about 100% of their mean size). On those molecules ωB97M-V (7%) and CCSD(T) (5%) met our marks. The highest step of one atom's removal didn't predict the measured activation energies of eight whole etches of Si and SiO₂, and missed our mark. Three of those, all by halogens or their atoms, had a stage for which no path to a stable product was found, and the other five were off by 0.8 eV on average (about 80%). These checks, and any counts of repeated searches, are from calculations in our DFT code, another code. The quickest 26 of 28 steps that were searched afresh in both codes had the same sort of outcome, though in one a search found only a part of the path. Their r²SCAN+rVV10 barriers and other energies differed by a mean 0.018 eV (under 2%), and by at most 0.05 eV but for two reaction energies (0.13 and 0.28 eV), whose searches probably found different products. The other 2 weren't compared. RPBE has no dispersion term, so can put a state that dispersion binds, as it does a large adsorbed molecule, far too high. The methods' agreement is therefore also counted without it."], "members": [{"member": "H₂O", "note": "Its own record lists a doubt.", "r²SCAN+rVV10": 1.38, "HSE06-D3(BJ)": 1.49, "rev-vdW-DF2": 1.35, "RPBE": 1.34}, {"member": "a group of the surface", "note": "Its own record lists a doubt.", "r²SCAN+rVV10": 1.41, "HSE06-D3(BJ)": 1.44, "rev-vdW-DF2": 1.4, "RPBE": 1.14}, {"member": "none", "note": "Its own record lists a doubt.", "r²SCAN+rVV10": 1.56, "HSE06-D3(BJ)": 1.57, "rev-vdW-DF2": 1.47, "RPBE": 1.44}], "agreement": {"margin": 0.03, "all methods but RPBE": {"on_each_member's_sign": {"agree": 3, "disagree": 0}, "on_each_pair's_order": {"agree": 2, "disagree": 1}}, "all methods": {"on_each_member's_sign": {"agree": 3, "disagree": 0}, "on_each_pair's_order": {"agree": 2, "disagree": 1}}, "HSE06-D3(BJ) against r²SCAN+rVV10": {"on_each_member's_sign": {"agree": 3, "disagree": 0}, "on_each_pair's_order": {"agree": 2, "disagree": 0, "too_close_to_tell": 1}, "mean_difference": 0.05, "mean_absolute_difference_as_percent_of_the_mean_size": 3.4, "mean_absolute_difference_in_changes_between_members_as_percent_of_their_mean_size": 55.6}, "rev-vdW-DF2 against r²SCAN+rVV10": {"on_each_member's_sign": {"agree": 3, "disagree": 0}, "on_each_pair's_order": {"agree": 2, "disagree": 0, "too_close_to_tell": 1}, "mean_difference": -0.0433, "mean_absolute_difference_as_percent_of_the_mean_size": 3.0, "mean_absolute_difference_in_changes_between_members_as_percent_of_their_mean_size": 44.4}, "RPBE against r²SCAN+rVV10": {"on_each_member's_sign": {"agree": 3, "disagree": 0}, "on_each_pair's_order": {"agree": 2, "disagree": 0, "too_close_to_tell": 1}, "mean_difference": -0.143, "mean_absolute_difference_as_percent_of_the_mean_size": 9.9, "mean_absolute_difference_in_changes_between_members_as_percent_of_their_mean_size": 127.8}}}, {"quantity": "the saddle's energy from the gas, in eV", "methods_and_checks": ["Plane-wave PAW DFT on slabs in VASP 6.6.1, with no zero-point terms. A learned potential proposed the structures, r²SCAN+rVV10 converged them, and any other method is a single point on those. Where 17 saddles from the same search were set against experiments, mostly for small molecules on silicon and metals, r²SCAN+rVV10's energy from the gas was off by 0.38 eV on average (70% of their mean size), and too low in 16. Against seven measured activation energies of eliminations from silanes, halodisilanes and germanes in the gas, r²SCAN+rVV10 with zero-point terms was off by 0.18 eV on average (8%), and missed our mark on the changes between like reactions (0.28 eV off, or about 100% of their mean size). On those molecules ωB97M-V (7%) and CCSD(T) (5%) met our marks. The highest step of one atom's removal didn't predict the measured activation energies of eight whole etches of Si and SiO₂, and missed our mark. Three of those, all by halogens or their atoms, had a stage for which no path to a stable product was found, and the other five were off by 0.8 eV on average (about 80%). These checks, and any counts of repeated searches, are from calculations in our DFT code, another code. The quickest 26 of 28 steps that were searched afresh in both codes had the same sort of outcome, though in one a search found only a part of the path. Their r²SCAN+rVV10 barriers and other energies differed by a mean 0.018 eV (under 2%), and by at most 0.05 eV but for two reaction energies (0.13 and 0.28 eV), whose searches probably found different products. The other 2 weren't compared. RPBE has no dispersion term, so can put a state that dispersion binds, as it does a large adsorbed molecule, far too high. The methods' agreement is therefore also counted without it."], "members": [{"member": "H₂O", "note": "Its own record lists a doubt.", "r²SCAN+rVV10": 0.17, "HSE06-D3(BJ)": 0.35, "rev-vdW-DF2": 0.24, "RPBE": 1.01}, {"member": "a group of the surface", "note": "Its own record lists a doubt.", "r²SCAN+rVV10": 0.63, "HSE06-D3(BJ)": 0.74, "rev-vdW-DF2": 0.71, "RPBE": 0.95}, {"member": "none", "note": "Its own record lists a doubt.", "r²SCAN+rVV10": 0.79, "HSE06-D3(BJ)": 0.86, "rev-vdW-DF2": 0.78, "RPBE": 1.25}], "agreement": {"margin": 0.03, "all methods but RPBE": {"on_each_member's_sign": {"agree": 3, "disagree": 0}, "on_each_pair's_order": {"agree": 3, "disagree": 0}}, "all methods": {"on_each_member's_sign": {"agree": 3, "disagree": 0}, "on_each_pair's_order": {"agree": 2, "disagree": 1}}, "HSE06-D3(BJ) against r²SCAN+rVV10": {"on_each_member's_sign": {"agree": 3, "disagree": 0}, "on_each_pair's_order": {"agree": 3, "disagree": 0}, "mean_difference": 0.12, "mean_absolute_difference_as_percent_of_the_mean_size": 22.6, "mean_absolute_difference_in_changes_between_members_as_percent_of_their_mean_size": 17.7}, "rev-vdW-DF2 against r²SCAN+rVV10": {"on_each_member's_sign": {"agree": 3, "disagree": 0}, "on_each_pair's_order": {"agree": 3, "disagree": 0}, "mean_difference": 0.0467, "mean_absolute_difference_as_percent_of_the_mean_size": 10.1, "mean_absolute_difference_in_changes_between_members_as_percent_of_their_mean_size": 14.5}, "RPBE against r²SCAN+rVV10": {"on_each_member's_sign": {"agree": 3, "disagree": 0}, "on_each_pair's_order": {"agree": 2, "disagree": 1}, "mean_difference": 0.54, "mean_absolute_difference_as_percent_of_the_mean_size": 101.9, "mean_absolute_difference_in_changes_between_members_as_percent_of_their_mean_size": 83.9}}}, {"quantity": "the adsorption energy, in eV", "methods_and_checks": ["Plane-wave PAW DFT on slabs in VASP 6.6.1, with no zero-point terms. A learned potential proposed the structures, r²SCAN+rVV10 converged them, and any other method is a single point on those. Where 17 saddles from the same search were set against experiments, mostly for small molecules on silicon and metals, r²SCAN+rVV10's energy from the gas was off by 0.38 eV on average (70% of their mean size), and too low in 16. Against seven measured activation energies of eliminations from silanes, halodisilanes and germanes in the gas, r²SCAN+rVV10 with zero-point terms was off by 0.18 eV on average (8%), and missed our mark on the changes between like reactions (0.28 eV off, or about 100% of their mean size). On those molecules ωB97M-V (7%) and CCSD(T) (5%) met our marks. The highest step of one atom's removal didn't predict the measured activation energies of eight whole etches of Si and SiO₂, and missed our mark. Three of those, all by halogens or their atoms, had a stage for which no path to a stable product was found, and the other five were off by 0.8 eV on average (about 80%). These checks, and any counts of repeated searches, are from calculations in our DFT code, another code. The quickest 26 of 28 steps that were searched afresh in both codes had the same sort of outcome, though in one a search found only a part of the path. Their r²SCAN+rVV10 barriers and other energies differed by a mean 0.018 eV (under 2%), and by at most 0.05 eV but for two reaction energies (0.13 and 0.28 eV), whose searches probably found different products. The other 2 weren't compared. RPBE has no dispersion term, so can put a state that dispersion binds, as it does a large adsorbed molecule, far too high. The methods' agreement is therefore also counted without it."], "members": [{"member": "H₂O", "note": "Its own record lists a doubt.", "r²SCAN+rVV10": -1.21, "HSE06-D3(BJ)": -1.14, "rev-vdW-DF2": -1.11, "RPBE": -0.33}, {"member": "a group of the surface", "note": "Its own record lists a doubt.", "r²SCAN+rVV10": -0.77, "HSE06-D3(BJ)": -0.7, "rev-vdW-DF2": -0.69, "RPBE": -0.19}, {"member": "none", "note": "Its own record lists a doubt.", "r²SCAN+rVV10": -0.77, "HSE06-D3(BJ)": -0.7, "rev-vdW-DF2": -0.7, "RPBE": -0.19}], "agreement": {"margin": 0.03, "all methods but RPBE": {"on_each_member's_sign": {"agree": 3, "disagree": 0}, "on_each_pair's_order": {"agree": 2, "disagree": 0, "too_close_to_tell": 1}}, "all methods": {"on_each_member's_sign": {"agree": 3, "disagree": 0}, "on_each_pair's_order": {"agree": 2, "disagree": 0, "too_close_to_tell": 1}}, "HSE06-D3(BJ) against r²SCAN+rVV10": {"on_each_member's_sign": {"agree": 3, "disagree": 0}, "on_each_pair's_order": {"agree": 2, "disagree": 0, "too_close_to_tell": 1}, "mean_difference": 0.07, "mean_absolute_difference_as_percent_of_the_mean_size": 7.6, "mean_absolute_difference_in_changes_between_members_as_percent_of_their_mean_size": 0.0}, "rev-vdW-DF2 against r²SCAN+rVV10": {"on_each_member's_sign": {"agree": 3, "disagree": 0}, "on_each_pair's_order": {"agree": 2, "disagree": 0, "too_close_to_tell": 1}, "mean_difference": 0.0833, "mean_absolute_difference_as_percent_of_the_mean_size": 9.1, "mean_absolute_difference_in_changes_between_members_as_percent_of_their_mean_size": 6.8}, "RPBE against r²SCAN+rVV10": {"on_each_member's_sign": {"agree": 3, "disagree": 0}, "on_each_pair's_order": {"agree": 2, "disagree": 0, "too_close_to_tell": 1}, "mean_difference": 0.68, "mean_absolute_difference_as_percent_of_the_mean_size": 74.2, "mean_absolute_difference_in_changes_between_members_as_percent_of_their_mean_size": 68.2}}}, {"quantity": "the reaction energy, in eV", "methods_and_checks": ["Plane-wave PAW DFT on slabs in VASP 6.6.1, with no zero-point terms. A learned potential proposed the structures, r²SCAN+rVV10 converged them, and any other method is a single point on those. Where 17 saddles from the same search were set against experiments, mostly for small molecules on silicon and metals, r²SCAN+rVV10's energy from the gas was off by 0.38 eV on average (70% of their mean size), and too low in 16. Against seven measured activation energies of eliminations from silanes, halodisilanes and germanes in the gas, r²SCAN+rVV10 with zero-point terms was off by 0.18 eV on average (8%), and missed our mark on the changes between like reactions (0.28 eV off, or about 100% of their mean size). On those molecules ωB97M-V (7%) and CCSD(T) (5%) met our marks. The highest step of one atom's removal didn't predict the measured activation energies of eight whole etches of Si and SiO₂, and missed our mark. Three of those, all by halogens or their atoms, had a stage for which no path to a stable product was found, and the other five were off by 0.8 eV on average (about 80%). These checks, and any counts of repeated searches, are from calculations in our DFT code, another code. The quickest 26 of 28 steps that were searched afresh in both codes had the same sort of outcome, though in one a search found only a part of the path. Their r²SCAN+rVV10 barriers and other energies differed by a mean 0.018 eV (under 2%), and by at most 0.05 eV but for two reaction energies (0.13 and 0.28 eV), whose searches probably found different products. The other 2 weren't compared. RPBE has no dispersion term, so can put a state that dispersion binds, as it does a large adsorbed molecule, far too high. The methods' agreement is therefore also counted without it. A relay comes back unchanged, so it can't change this energy. Any differences here only show which forms of the surface and the product each case's search found."], "members": [{"member": "H₂O", "note": "Its own record lists a doubt. It's to the lowest product found, which is at another bond or site than the path. The path's own is -0.36 eV in r²SCAN+rVV10.", "r²SCAN+rVV10": -1.45, "HSE06-D3(BJ)": -1.37, "rev-vdW-DF2": -1.32, "RPBE": -1.17}, {"member": "a group of the surface", "note": "Its own record lists a doubt. It's to the lowest product found. The path's own is -1.04 eV in r²SCAN+rVV10.", "r²SCAN+rVV10": -1.45, "HSE06-D3(BJ)": -1.38, "rev-vdW-DF2": -1.32, "RPBE": -1.17}, {"member": "none", "note": "Its own record lists a doubt. It's to the lowest product found, which is at another bond or site than the path. The path's own is -0.54 eV in r²SCAN+rVV10.", "r²SCAN+rVV10": -1.45, "HSE06-D3(BJ)": -1.38, "rev-vdW-DF2": -1.32, "RPBE": -1.17}], "agreement": {"margin": 0.03, "all methods but RPBE": {"on_each_member's_sign": {"agree": 3, "disagree": 0}, "on_each_pair's_order": {"agree": 0, "disagree": 0, "too_close_to_tell": 3}}, "all methods": {"on_each_member's_sign": {"agree": 3, "disagree": 0}, "on_each_pair's_order": {"agree": 0, "disagree": 0, "too_close_to_tell": 3}}, "HSE06-D3(BJ) against r²SCAN+rVV10": {"on_each_member's_sign": {"agree": 3, "disagree": 0}, "on_each_pair's_order": {"agree": 0, "disagree": 0, "too_close_to_tell": 3}, "mean_difference": 0.0733, "mean_absolute_difference_as_percent_of_the_mean_size": 5.1, "mean_absolute_difference_in_changes_between_members_as_percent_of_their_mean_size": null}, "rev-vdW-DF2 against r²SCAN+rVV10": {"on_each_member's_sign": {"agree": 3, "disagree": 0}, "on_each_pair's_order": {"agree": 0, "disagree": 0, "too_close_to_tell": 3}, "mean_difference": 0.13, "mean_absolute_difference_as_percent_of_the_mean_size": 9.0, "mean_absolute_difference_in_changes_between_members_as_percent_of_their_mean_size": null}, "RPBE against r²SCAN+rVV10": {"on_each_member's_sign": {"agree": 3, "disagree": 0}, "on_each_pair's_order": {"agree": 0, "disagree": 0, "too_close_to_tell": 3}, "mean_difference": 0.28, "mean_absolute_difference_as_percent_of_the_mean_size": 19.3, "mean_absolute_difference_in_changes_between_members_as_percent_of_their_mean_size": null}}}]}